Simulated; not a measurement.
{"formula": "Sr2InNbO6", "space_group": "P2_1/c", "property": "the electronic and static permittivities, Born charges and optical vibrations at Γ", "method": {"name": "the dielectric response, starting from the crystal as relaxed in r²SCAN", "program": "our DFT code", "run_in": "r²SCAN", "as_run": ["Our DFT code calculated the response to a field and the vibrations at Γ by perturbation theory in r²SCAN, for the relaxed crystal."], "by_quantity": ["birefringence: r²SCAN, of the electrons alone, at long wavelengths; in size", "refractive index: r²SCAN, of the electrons alone, at long wavelengths"], "in_general": "Perturbation theory gives the electronic permittivity and, except in most magnets, the Born charges. Where it can't take the ground state's functional, another stands in. Harmonic vibrations give the ions' part. Against measurements, r²SCAN's electronic permittivity was typically 5% off (HSE06's 2%), at worst 31% high or 66% low, and the top frequency 3%. Across 120 crystals, r²SCAN's static permittivity was typically 4% off below 20, and 21% above. Our DFT code gives the electrons' response and force constants. A repeat uses VASP. Our own scripts take slopes where runs give only forces or Berry phases, impose symmetry and sum rules, find the modes, and apply Gonze and Lee's formulas."}, "notes": ["Our DFT code calculated the response to a field and the vibrations at Γ by perturbation theory in r²SCAN, for the relaxed crystal."], "values": {"electronic_permittivity": 4.33, "static_permittivity": 24.8, "refractive_index": 2.08, "birefringence": 0.009, "lowest_optical_vibration_at_Γ_in_cm⁻¹": 92, "highest_vibration_at_Γ_without_the_longitudinal_shift_in_cm⁻¹": 792, "highest_vibration_at_Γ_with_the_longitudinal_shift_in_cm⁻¹": 792}, "structure": {"cell": {"a": 5.734, "b": 5.769, "c": 9.947, "beta": 125.29}, "sites": [["Sr", "4e", 0.2435, 0.0303, 0.7496], ["In", "2a", 0, 0, 0], ["Nb", "2d", 0.5, 0, 0.5], ["O", "4e", 0.1909, 0.206, 0.4646], ["O", "4e", 0.2579, 0.7257, 0.4623], ["O", "4e", 0.33, 0.0162, 0.2605]], "relaxed_in": "r²SCAN", "starting_structure": "a measured one from the Crystallography Open Database"}, "notes_on_the_results": {"notes": ["Electronic permittivity ε∞, with the ions held: 4.32 along b, and from 4.31 to 4.35 in the plane of a and c, with a mean of 4.33. Well below the gap and above the vibrations, the mean gives a refractive index of 2.080, and the birefringence is 0.009.", "Born charges in e, as means over directions: Sr +2.50, In +4.08, Nb +6.68, O1 −2.62 (principal values −4.19, −1.87 and −1.81), O2 −2.63 (principal values −4.24, −1.84 and −1.81), O3 −2.63 (principal values −4.21, −1.93 and −1.75).", "Static permittivity, with the ions free and the cell held: 26.1 along b, and from 22.6 to 25.8 in the plane of a and c, with a mean of 24.8. Of the 20.5 that the ions add to the mean, 2.62 comes from the vibration at 210 cm⁻¹ (kinetic energy 54% O and 42% In), 2.01 from that at 196 cm⁻¹ (49% O, 32% In and 15% Nb) and 1.87 from that at 136 cm⁻¹ (54% Sr, 19% In and 17% O). The lowest vibration that adds 0.1 or more is at 97 cm⁻¹ (84% Sr), and adds 0.31. The polar vibrations' mean frequency, weighted by what each adds and taken over inverse squares, is 182 cm⁻¹.", "Optical vibrations at Γ, without the longitudinal shift, run from 92 to 792 cm⁻¹, and number 57. The lowest one's kinetic energy is 66% Sr, 12% O, 11% Nb and 11% In, and the highest one's 100% O. With the field that a long polar wave brings, the polar vibrations reach 731 cm⁻¹ at most, so the highest frequency is still the 792 of one that isn't polar."]}, "run_times": {"this_calculation": ["Our DFT code, r²SCAN DFPT Γ-point phonons, permittivity and Born charges with their ground state (20 atoms, 36 k-points, further k-points of its own for the field's response): 1.8 min on 16 vCPUs (Intel Xeon)."]}}